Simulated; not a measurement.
{"formula": "Ni5ZnSe", "space_group": "P4/mmm", "property": "relaxed structure and formation energy", "method": {"name": "r²SCAN", "program": "dft", "known_error": "On alloys and other crystals with few anions or none in our tests, it missed measured formation enthalpies by 0.05 eV per atom and volumes by 1.5% on average. Its competing phases and elements may have used any of our builds. Put on one zero, their energies agreed within 0.13 meV per atom in nine of ten, but about one magnetic run in fifty ended in another state."}, "notes": ["A learned potential took the relaxation's first steps, and DFT finished it. No distortion of lower symmetry was looked for, except any that an order of spins or orbitals brings, so the crystal may be unstable against one.", "The hull is built from a list of measured and predicted phases of these elements, in the same method. Most of those were relaxed by a learned potential and then loosely by DFT, which in a few left the potential's cell as it was.", "In our tests the cohesive energies of 22 transition metals missed by 0.4 eV per atom on average, and a compound carries its elements' errors in proportion.", "The states at the Fermi level are averaged over about 0.1 eV.", "A label such as Ni1 counts that element's sites, in the structure's order.", "Our list of phases has no other structure of this formula, so none was compared."], "structure": {"cell": {"a": 3.582, "c": 6.555}, "sites": [["Ni", "1a", 0, 0, 0], ["Ni", "4i", 0, 0.5, 0.2655], ["Zn", "1c", 0.5, 0.5, 0], ["Se", "1b", 0, 0, 0.5]], "relaxed_in": "r²SCAN", "before_relaxation": {"source": "a calculated one from the Alexandria database", "space_group": "P4/mmm", "cell": {"a": 3.636, "c": 6.582}, "sites": [["Ni", "1a", 0, 0, 0], ["Ni", "4i", 0, 0.5, 0.2685], ["Zn", "1c", 0.5, 0.5, 0], ["Se", "1b", 0, 0, 0.5]]}}, "values": {"formation_energy_eV_per_atom": -0.112, "energy_above_hull_meV_per_atom": 132, "cohesive_energy_eV_per_atom": 4.01, "band_gap_eV": 0.0, "states_at_fermi_level_per_eV_per_atom": 0.3, "unenhanced_sommerfeld_coefficient_mJ_per_K2_per_mol_of_atoms": 0.72, "density_g_per_cm3": 8.64, "volume_Å3_per_atom": 12.02, "magnetic_order": "none", "dimensions_of_bonding": 3, "is_polar": false, "nearest_neighbours_Å": {"Ni–Se": 2.36, "Ni–Ni": 2.5, "Ni–Zn": 2.5}, "neighbours": {"Ni1": "8 Ni at 2.50 Å and 4 Zn at 2.53 Å [cuboctahedron]", "Ni2": "2 Se at 2.36 Å, 6 Ni (2 at 2.50 and 4 at 2.53 Å) and 2 Zn at 2.50 Å", "Zn": "12 Ni (8 at 2.50 and 4 at 2.53 Å) [cuboctahedron]", "Se": "8 Ni at 2.36 Å [SeNi₈ cube]"}, "shortest_distances_of_other_pairs_Å": {"Zn–Zn": 3.58}, "lowest_mixture_of_other_formulas": [{"formula": "Ni", "share_of_atoms": 0.714}, {"formula": "ZnSe", "space_group": "F-43m", "share_of_atoms": 0.286, "formation_energy_eV_per_atom": -0.851, "structure_is_from": "the Materials Project"}], "energy_above_that_mixture_meV_per_atom": 132}, "notes_on_the_results": {"notes": ["The formation energy is relative to ferromagnetic fcc Ni, hcp Zn and trigonal Se.", "The relaxed crystal is itself among the listed phases, one built by analogy with a form of Pd₅ZnSe.", "No lower state came from starting with parallel spins."]}, "run_times": {"relaxation_and_ground_state": ["The learned potential PET-OMat, first guess at the structure, which DFT may not use (7 atoms): 10 s on 4 vCPUs (AMD EPYC).", "r²SCAN single point, 5 runs (7 atoms): from 7 s (384 k-points, light settings) to 13 s (384 k-points, spin-polarised, light settings) on 4 vCPUs (AMD EPYC), summing to 51 s.", "r²SCAN relaxation (7 atoms, 432 k-points, 5 steps): 17 s on 4 vCPUs (AMD EPYC).", "r²SCAN single point with band energies (7 atoms, 512 k-points, bands at 233 k-points): 21 s on 4 vCPUs (AMD EPYC).", "Together these used 6.6 vCPU-minutes."]}}